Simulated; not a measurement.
{"material": "amorphous SiO₂/largely crystalline HfO₂ with an oxide layer of 50% Ca and 50% Dy", "family": "dipole layers between amorphous silica and largely crystalline hafnia", "design": {"dopant": "Ca", "codopant": "Dy", "share": 50}, "added_cations_1e14_per_cm2": {"Ca": 3.63, "Dy": 3.63}, "method": "Learned potentials made this structure. NEP89 quenched the two films, and PET-MAD relaxed them, and then, with every mass set to 25 u, melted the middle of the stack at 5000 K, held it at 3200 K for 4.5 ps, cooled it to 1400 K in 9 ps and then to 100 K, and relaxed it. r²SCAN in our DFT code at 500 eV (PAW, Γ point, dipole correction) then relaxed it for up to 12 steps, towards 0.12 eV/Å. Atoms tagged 0 stayed where the potentials put them, and those tagged 2 moved as one body. The undoped stacks' and crystalline oxides' values were calculated beforehand in our DFT code, with the same PAW files. A threshold shift is the vacuum step of a blank, which is the same stack with a layer of HfO₂, less this stack's. The learned potential is poor for open 4f shells, so it melted Y in place of Dy, and only the DFT relaxation tells the two apart. There Dy is trivalent, with its 4f electrons held in the core, so their levels are left out of the gap.", "check_against_measurements": "This method missed its check: for six elements, differences between mean shifts were 0.32 V off, where 0.25 was allowed and predicting no change gives 0.44. That supports a large change's direction, and not its size. The other quantities are unchecked. No measured shift was compared for Ca. Measured with Dy alone, in other stacks: about −0.25 V from a 1 nm cap, of which an unknown share reached the interface (Van Elshocht et al., Journal of Vacuum Science and Technology B 27, 209, 2009).", "limits": "There is no silicon channel, gate metal or fixed charge, and the layer was put at the interface by hand. The potentials have no explicit long-range electrostatics. PET-MAD's energies favour large dipoles more than r²SCAN's do, so it probably exaggerates differences between layers. The slab's free faces can set its gap. The melt's height is fixed by an assumed volume for each oxide, which the added thickness mostly repeats.", "note": "This is one small glass. Its step scatters from glass to glass by 0.6 to 1.2 V, depending on the layer, so only the mean of many is a prediction. A state's shares are as our DFT code divides it among the atoms, and another division would give other shares.", "caution": "Some of these results are doubtful; see the notes after them.", "zero_of_the_shifts": "The blank only adds HfO₂ to HfO₂, which should shift nothing, yet its vacuum step lies 0.26 ± 0.05 V from that of the stack with no layer, for an unknown cause. So the zero of these shifts is unsure by about that much, and those from the blank were mostly more negative than the measured ones.", "threshold_shift_of_all_cells_V": {"mean": -0.68, "standard_error": 0.082, "cells": 128, "mean_from_the_stack_with_no_layer": -0.415}, "r2SCAN": {"vacuum_step_hafnia_less_silica_eV": -1.772, "slab_gap_eV": 3.689, "highest_filled_state_shares": {"O": 0.94, "Si": 0.04, "Hf": 0.0, "Ca": 0.01, "Dy": 0.0}, "lowest_empty_state_shares": {"O": 0.4, "Si": 0.0, "Hf": 0.59, "Ca": 0.01, "Dy": 0.01}, "threshold_shift_V": 0.128, "largest_force_left_eV_per_angstrom": 0.282, "dopants": {"Ca": {"effective_coordination_number": 4.98, "oxygen_bond_angstrom": 2.362, "share_of_its_oxygens_on_Si": 0.56, "share_of_its_oxygens_on_Hf": 0.61}, "Dy": {"effective_coordination_number": 5.8, "oxygen_bond_angstrom": 2.322, "share_of_its_oxygens_on_Si": 0.35, "share_of_its_oxygens_on_Hf": 0.83}}, "Si_O_Si_bridges": 42, "oxygens_on_one_Si": 12, "O_O_bonds": 0}, "structure_from_the_learned_potentials": {"cell_angstrom": [10.5, 10.5, 29.0], "elements": "O Si Si O O Si Si O O Si O O Si O O O O O Si O O O O O O O O O Si O O Si O O O Si Si O O O Si O O O Si O O Si O O Si Si Si O Si O O O O Si O O Si Si Si O Si Si O O O O O O Hf O Hf Hf O O O O Hf Hf O Hf O O O O O O Hf Hf O O Hf Hf O O Hf O O Hf Hf O O O O Hf Hf O O Hf O O Hf O O O O O Hf O O Hf O Hf O Hf O O O O Hf O O O Hf O O O O Hf Ca Ca O O O Dy O O O Ca Dy Dy O O Dy O O Ca", "tags": "011101000001011010001111010101010000000011110111101000111001010111011001112211222121221112221211221122122221111211211122121212111222221211221121111111111111111111", "positions_angstrom": [[0.079, 10.281, 7.754], [5.622, 1.907, 14.568], [7.116, 5.736, 11.155], [0.691, 3.45, 9.871], [1.404, 2.57, 7.55], [6.993, 3.462, 9.194], [5.028, 10.358, 7.119], [2.867, 2.865, 5.44], [10.083, 4.404, 7.774], [9.795, 4.608, 6.163], [2.537, 8.238, 8.523], [8.51, 3.094, 9.577], [1.362, 2.436, 5.929], [8.982, 9.003, 12.034], [3.944, 10.453, 11.083], [9.0, 10.304, 5.595], [7.452, 7.277, 10.552], [5.268, 10.115, 8.698], [1.043, 3.939, 8.35], [8.203, 4.44, 5.811], [8.535, 9.343, 9.437], [5.578, 6.194, 11.794], [4.212, 3.58, 12.069], [0.588, 9.119, 10.028], [4.459, 1.349, 6.815], [9.67, 2.738, 11.932], [0.972, 0.906, 5.539], [4.603, 8.08, 10.216], [0.024, 10.211, 6.117], [6.855, 4.176, 12.046], [4.045, 9.175, 6.586], [9.362, 6.067, 13.319], [6.815, 3.069, 7.594], [0.403, 8.743, 5.596], [2.076, 5.134, 7.956], [9.358, 0.05, 8.807], [3.682, 5.298, 8.177], [0.218, 3.483, 5.402], [10.279, 6.094, 5.713], [7.656, 1.917, 5.476], [4.333, 6.671, 10.89], [1.225, 9.556, 12.621], [8.521, 6.953, 14.339], [5.966, 2.612, 10.179], [0.621, 7.326, 6.336], [3.926, 5.546, 9.77], [8.612, 5.736, 11.947], [5.075, 9.654, 10.274], [6.529, 9.679, 11.046], [2.228, 7.192, 6.125], [10.321, 8.924, 12.971], [4.264, 2.882, 6.286], [7.805, 0.562, 6.34], [8.265, 0.832, 7.886], [9.813, 2.646, 10.339], [6.061, 1.994, 12.963], [6.879, 5.026, 9.64], [6.435, 10.212, 6.336], [4.238, 3.925, 7.544], [1.471, 6.36, 11.812], [4.31, 6.599, 7.424], [1.14, 6.596, 10.268], [3.308, 7.849, 7.134], [5.679, 3.081, 11.737], [1.074, 7.893, 9.203], [10.023, 1.078, 9.916], [7.058, 3.302, 6.024], [7.889, 8.785, 10.813], [3.078, 6.763, 12.049], [5.545, 3.432, 5.407], [0.199, 7.421, 7.92], [9.84, 4.71, 14.007], [8.675, 6.361, 17.351], [3.309, 5.628, 15.793], [4.282, 3.709, 22.072], [0.4, 3.712, 23.547], [3.737, 8.972, 19.088], [9.146, 7.812, 16.038], [5.698, 5.464, 21.589], [3.168, 5.459, 21.784], [2.842, 0.208, 23.595], [1.133, 1.034, 16.384], [6.946, 1.958, 23.173], [8.663, 5.664, 19.124], [8.419, 5.459, 21.784], [6.947, 8.958, 23.173], [1.88, 10.397, 19.164], [9.501, 2.201, 17.505], [4.681, 0.631, 14.876], [8.091, 7.207, 23.596], [5.651, 3.712, 23.544], [5.695, 1.962, 21.587], [4.041, 4.003, 16.88], [1.697, 8.956, 23.174], [6.959, 6.55, 19.519], [0.58, 7.268, 15.907], [1.697, 5.458, 23.175], [4.283, 7.209, 22.074], [9.871, 9.311, 14.487], [1.893, 7.833, 18.591], [1.696, 1.958, 23.172], [0.401, 0.212, 23.546], [7.138, 3.266, 19.405], [9.534, 3.709, 22.072], [9.533, 7.21, 22.073], [0.4, 7.213, 23.549], [0.446, 1.963, 21.589], [9.641, 3.836, 19.879], [9.431, 0.098, 19.952], [1.857, 6.405, 17.054], [5.153, 5.503, 19.388], [3.169, 8.958, 21.784], [9.924, 9.251, 17.563], [0.722, 3.084, 13.252], [8.092, 0.208, 23.595], [7.71, 9.348, 16.26], [8.712, 2.01, 19.282], [4.382, 3.661, 19.989], [2.841, 7.206, 23.597], [3.168, 1.961, 21.783], [10.019, 2.261, 14.749], [8.418, 8.96, 21.784], [2.614, 0.911, 17.62], [2.843, 3.708, 23.598], [3.639, 9.756, 17.186], [9.532, 0.21, 22.071], [4.401, 0.269, 19.936], [5.544, 2.0, 19.429], [7.058, 0.697, 18.814], [4.282, 0.21, 22.072], [5.65, 0.213, 23.545], [0.448, 5.463, 21.59], [8.419, 1.96, 21.783], [5.65, 7.212, 23.548], [0.339, 9.071, 19.255], [0.447, 8.962, 21.588], [2.284, 2.951, 17.719], [0.63, 4.897, 17.534], [6.947, 5.458, 23.174], [5.697, 8.962, 21.59], [4.257, 7.224, 20.007], [4.866, 3.338, 14.991], [8.093, 3.708, 23.597], [0.618, 3.096, 16.412], [1.639, 4.281, 19.608], [3.151, 0.11, 13.239], [9.52, 7.373, 19.879], [4.609, 1.887, 17.598], [1.914, 3.549, 14.91], [5.857, 10.37, 16.732], [1.872, 1.76, 12.516], [5.623, 8.826, 18.386], [1.526, 4.87, 12.43], [8.143, 3.156, 13.65], [3.507, 4.754, 13.657], [9.327, 0.447, 15.922], [0.234, 7.106, 12.802], [7.033, 1.65, 15.363], [7.323, 8.873, 19.591], [3.272, 5.372, 18.372], [5.658, 4.718, 17.632], [1.699, 0.348, 10.655]]}, "structure_after_r2SCAN": {"cell_angstrom": [10.5, 10.5, 29.0], "elements": "O Si Si O O Si Si O O Si O O Si O O O O O Si O O O O O O O O O Si O O Si O O O Si Si O O O Si O O O Si O O Si O O Si Si Si O Si O O O O Si O O Si Si Si O Si Si O O O O O O Hf O Hf Hf O O O O Hf Hf O Hf O O O O O O Hf Hf O O Hf Hf O O Hf O O Hf Hf O O O O Hf Hf O O Hf O O Hf O O O O O Hf O O Hf O Hf O Hf O O O O Hf O O O Hf O O O O Hf Ca Ca O O O Dy O O O Ca Dy Dy O O Dy O O Ca", "tags": "011101000001011010001111010101010000000011110111101000111001010111011001112211222121221112221211221122122221111211211122121212111222221211221121111111111111111111", "positions_angstrom": [[0.079, 10.281, 7.754], [5.936, 1.77, 14.355], [7.156, 5.641, 11.163], [0.722, 3.441, 9.868], [1.404, 2.57, 7.55], [7.063, 3.428, 9.165], [5.028, 10.358, 7.119], [2.867, 2.865, 5.44], [10.083, 4.404, 7.774], [9.795, 4.608, 6.163], [2.537, 8.238, 8.523], [8.589, 3.097, 9.532], [1.362, 2.436, 5.929], [9.107, 8.964, 11.971], [4.055, 10.407, 11.081], [9.0, 10.304, 5.595], [7.504, 7.215, 10.619], [5.268, 10.115, 8.698], [1.043, 3.939, 8.35], [8.203, 4.44, 5.811], [8.557, 9.296, 9.387], [5.591, 6.093, 11.795], [4.311, 3.272, 11.992], [0.554, 9.045, 10.033], [4.459, 1.349, 6.815], [9.723, 2.742, 11.908], [0.972, 0.906, 5.539], [4.776, 8.051, 10.124], [0.024, 10.211, 6.117], [6.881, 4.064, 12.02], [4.045, 9.175, 6.586], [9.55, 6.027, 13.209], [6.815, 3.069, 7.594], [0.403, 8.743, 5.596], [2.076, 5.134, 7.956], [9.358, 0.05, 8.807], [3.682, 5.298, 8.177], [0.218, 3.483, 5.402], [10.279, 6.094, 5.713], [7.656, 1.917, 5.476], [4.432, 6.683, 10.818], [1.486, 9.465, 12.368], [8.881, 6.951, 14.308], [6.082, 2.49, 10.086], [0.621, 7.326, 6.336], [3.975, 5.53, 9.761], [8.636, 5.624, 11.971], [5.182, 9.638, 10.262], [6.63, 9.646, 11.034], [2.228, 7.192, 6.125], [10.569, 8.858, 12.699], [4.264, 2.882, 6.286], [7.805, 0.562, 6.34], [8.265, 0.832, 7.886], [9.861, 2.611, 10.325], [6.257, 1.716, 12.744], [6.904, 4.982, 9.639], [6.435, 10.212, 6.336], [4.238, 3.925, 7.544], [1.645, 6.345, 11.684], [4.31, 6.599, 7.424], [1.239, 6.53, 10.159], [3.308, 7.849, 7.134], [5.806, 2.877, 11.648], [1.081, 7.858, 9.183], [10.045, 1.04, 9.921], [7.058, 3.302, 6.024], [7.97, 8.73, 10.787], [3.194, 6.864, 11.942], [5.545, 3.432, 5.407], [0.199, 7.421, 7.92], [10.133, 4.696, 13.847], [9.58, 6.212, 17.079], [4.013, 5.503, 15.511], [5.269, 3.622, 21.696], [1.387, 3.624, 23.171], [4.711, 8.914, 18.779], [9.989, 7.675, 15.818], [6.684, 5.377, 21.214], [4.154, 5.372, 21.408], [3.828, 0.12, 23.219], [1.949, 0.859, 15.758], [7.932, 1.871, 22.797], [9.61, 5.529, 18.862], [9.406, 5.372, 21.409], [7.933, 8.87, 22.797], [2.844, 10.37, 18.554], [10.473, 2.008, 17.295], [4.794, 0.722, 14.871], [9.078, 7.12, 23.221], [6.638, 3.625, 23.169], [6.681, 1.874, 21.211], [4.875, 3.948, 16.603], [2.684, 8.869, 22.798], [7.91, 6.455, 19.135], [1.402, 7.137, 15.594], [2.683, 5.37, 22.799], [5.27, 7.122, 21.698], [10.32, 9.209, 14.275], [2.829, 7.742, 18.3], [2.683, 1.871, 22.797], [1.387, 0.124, 23.17], [8.058, 3.231, 19.071], [10.52, 3.622, 21.697], [10.519, 7.123, 21.697], [1.386, 7.126, 23.173], [1.432, 1.875, 21.213], [10.601, 3.706, 19.554], [10.394, 0.02, 19.586], [2.667, 6.296, 16.816], [6.121, 5.438, 19.035], [4.156, 8.871, 21.409], [10.85, 9.093, 17.303], [0.967, 3.105, 13.0], [9.078, 0.12, 23.22], [8.587, 9.19, 16.414], [9.597, 1.922, 19.025], [5.318, 3.571, 19.608], [3.828, 7.118, 23.221], [4.155, 1.873, 21.408], [10.487, 2.263, 14.64], [9.405, 8.872, 21.409], [3.582, 0.729, 16.85], [3.829, 3.621, 23.222], [4.588, 9.476, 16.819], [10.519, 0.122, 21.696], [5.346, 0.208, 19.595], [6.45, 1.911, 19.062], [7.99, 0.658, 18.422], [5.268, 0.122, 21.696], [6.636, 0.126, 23.17], [1.434, 5.376, 21.214], [9.405, 1.873, 21.407], [6.636, 7.125, 23.172], [1.39, 9.038, 18.942], [1.433, 8.875, 21.213], [3.132, 2.744, 17.222], [1.466, 4.757, 17.282], [7.934, 5.37, 22.798], [6.684, 8.875, 21.214], [5.188, 7.117, 19.627], [5.465, 3.317, 14.69], [9.079, 3.62, 23.221], [1.382, 3.013, 16.124], [2.588, 3.995, 19.279], [3.176, 0.238, 13.161], [10.509, 7.251, 19.516], [5.496, 1.777, 17.269], [2.381, 3.526, 14.48], [6.681, 10.234, 16.452], [1.859, 1.669, 12.159], [6.566, 8.781, 18.135], [1.808, 4.856, 12.228], [8.374, 3.167, 13.66], [3.893, 4.796, 13.368], [10.213, 0.326, 15.75], [0.38, 7.058, 12.602], [7.382, 1.4, 15.031], [8.541, 8.792, 18.817], [4.104, 5.232, 18.071], [6.532, 4.674, 17.244], [1.86, 0.248, 10.402]]}, "notes_on_the_results": {"known_limit": "Where our DFT code holds a lanthanide's 4f shell in the core, it uses pslibrary's PAW files with an added f projector. That projector was set by agreement with VASP, so a repeat in VASP isn't wholly independent. "}, "run_times": ["melt and quench of 2 cells with the learned potential PET-MAD, 64 runs (162 atoms): 2,986 to 5,353 s each on 4 vCPUs (AMD EPYC, Intel Xeon).", "r²SCAN relaxation in our DFT code, 128 runs (162 atoms): 137 to 1,012 s each on 16 vCPUs (AMD EPYC, Intel Xeon).", "HSE06 single point in our DFT code, 4 runs (162 atoms): 480 to 729 s each on 16 vCPUs (AMD EPYC)."]}